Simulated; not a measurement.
{"material": "amorphous SiO₂/largely crystalline HfO₂ with an oxide layer of 50% Lu and 50% Sr", "family": "dipole layers between amorphous silica and largely crystalline hafnia", "design": {"dopant": "Sr", "codopant": "Lu", "share": 50}, "added_cations_1e14_per_cm2": {"Lu": 3.63, "Sr": 3.63}, "method": "Learned potentials made this structure. NEP89 quenched the two films, and PET-MAD relaxed them, and then, with every mass set to 25 u, melted the middle of the stack at 5000 K, held it at 3200 K for 4.5 ps, cooled it to 1400 K in 9 ps and then to 100 K, and relaxed it. r²SCAN at 500 eV (PAW, Γ point, dipole correction) then relaxed it for up to 12 steps, towards 0.12 eV/Å. Atoms tagged 0 stayed where the potentials put them, and those tagged 2 moved as one body. The undoped stacks' and crystalline oxides' values were calculated beforehand in the DFT code, with the same PAW files. A threshold shift is the vacuum step of a blank, which is the same stack with a layer of HfO₂, less this stack's.", "check_against_measurements": "This method missed its check: for six elements, differences between mean shifts were 0.32 V off, where 0.25 was allowed and predicting no change gives 0.44. That supports a large change's direction, and not its size. The other quantities are unchecked. No measured shift was compared for Lu. Measured with Sr alone, in other stacks: the most negative of five caps of unknown dose (Kirsch et al., Applied Physics Letters, 2008), whose shifts were 0.25 to 0.6 V in size (Sivasubramani et al., VLSI Symposium 2007).", "limits": "There is no silicon channel, gate metal or fixed charge, and the layer was put at the interface by hand. The potentials have no explicit long-range electrostatics. PET-MAD's energies favour large dipoles more than r²SCAN's do, so it probably exaggerates differences between layers. The slab's free faces can set its gap. The melt's height is fixed by an assumed volume for each oxide, which the added thickness mostly repeats.", "note": "This is one small glass. Its step scatters from glass to glass by 0.6 to 1.2 V, depending on the layer, so only the mean of many is a prediction. A state's shares are as the DFT code divides it among the atoms, and another division would give other shares.", "zero_of_the_shifts": "The blank only adds HfO₂ to HfO₂, which should shift nothing, yet its vacuum step lies 0.26 ± 0.05 V from that of the stack with no layer, for an unknown cause. So the zero of these shifts is unsure by about that much, and those from the blank were mostly more negative than the measured ones.", "threshold_shift_of_all_cells_V": {"mean": -0.801, "standard_error": 0.08, "cells": 128, "mean_from_the_stack_with_no_layer": -0.537}, "r2SCAN": {"vacuum_step_hafnia_less_silica_eV": 0.05, "slab_gap_eV": 3.412, "highest_filled_state_shares": {"O": 0.91, "Si": 0.02, "Hf": 0.01, "Lu": 0.06, "Sr": 0.01}, "lowest_empty_state_shares": {"O": 0.64, "Si": 0.33, "Hf": 0.0, "Lu": 0.0, "Sr": 0.02}, "threshold_shift_V": -1.575, "largest_force_left_eV_per_angstrom": 0.031, "dopants": {"Lu": {"effective_coordination_number": 5.18, "oxygen_bond_angstrom": 2.202, "share_of_its_oxygens_on_Si": 0.26, "share_of_its_oxygens_on_Hf": 0.63}, "Sr": {"effective_coordination_number": 5.29, "oxygen_bond_angstrom": 2.572, "share_of_its_oxygens_on_Si": 0.68, "share_of_its_oxygens_on_Hf": 0.37}}, "Si_O_Si_bridges": 42, "oxygens_on_one_Si": 11, "O_O_bonds": 0}, "structure_from_the_learned_potentials": {"cell_angstrom": [10.5, 10.5, 29.0], "elements": "O Si Si O O O Si O O O O Si O Si Si O Si Si O O O Si Si O O O O O O O O O Si O O O Si Si O O O Si O O O O Si O Si O Si O O O O Si O O Si Si O O Si Si O O Si O Si O O O Hf O O Hf O O Hf O O O Hf Hf Hf O O Hf O O Hf O O Hf O O O Hf O O O O O O Hf Hf O O O O O O O O O O O Hf Hf O O O O O O Hf Hf O O Hf O O Hf Hf Hf O O O O Hf O Hf Hf Hf O Lu O O Sr Lu Sr O Lu O O O Lu Sr O O O Sr", "tags": "110111100111101011111011101101111001010000000011000001100111110010010000122122112221122122111222111111122111211212221221112122122211222221111221111111111111111111", "positions_angstrom": [[1.564, 2.556, 9.653], [2.309, 8.628, 9.366], [0.545, 3.571, 8.909], [7.751, 10.099, 12.542], [10.14, 4.25, 10.104], [6.277, 1.519, 13.365], [4.77, 9.238, 14.461], [4.433, 6.752, 5.322], [5.133, 9.379, 5.818], [8.583, 9.139, 10.283], [4.853, 5.482, 9.579], [8.698, 4.917, 10.45], [5.212, 9.513, 12.874], [8.955, 9.348, 6.958], [7.775, 6.08, 13.062], [5.259, 4.156, 5.378], [1.02, 8.748, 12.138], [8.461, 8.788, 11.88], [1.247, 10.155, 12.948], [4.133, 7.772, 14.782], [8.521, 4.987, 12.042], [8.358, 6.497, 8.212], [2.513, 0.665, 13.169], [3.373, 10.294, 14.319], [3.206, 3.752, 11.357], [4.256, 7.725, 7.759], [8.815, 6.404, 9.755], [1.882, 7.516, 12.629], [6.817, 6.023, 8.136], [6.023, 9.521, 15.386], [9.936, 8.536, 12.457], [7.629, 7.462, 12.178], [4.732, 0.352, 9.473], [9.848, 2.943, 7.935], [9.446, 10.3, 8.172], [1.963, 2.003, 13.885], [4.066, 5.213, 5.756], [2.932, 2.401, 10.604], [5.896, 3.523, 7.788], [5.955, 1.586, 5.863], [10.474, 4.151, 5.645], [6.244, 3.152, 6.242], [1.408, 8.662, 7.995], [2.59, 8.597, 5.755], [10.284, 9.016, 6.033], [8.441, 7.936, 7.532], [6.478, 2.507, 14.744], [9.709, 1.104, 10.687], [6.064, 0.06, 6.476], [7.864, 3.404, 6.056], [1.165, 8.214, 6.462], [2.559, 4.74, 5.308], [1.379, 4.453, 7.811], [5.812, 0.319, 10.754], [2.991, 1.104, 11.684], [1.242, 4.994, 6.26], [0.971, 6.608, 6.291], [2.769, 7.009, 9.568], [6.21, 0.186, 12.377], [9.362, 10.442, 9.761], [4.031, 1.808, 9.52], [7.303, 4.229, 9.885], [9.262, 3.897, 6.72], [3.867, 6.323, 8.549], [3.576, 9.649, 9.519], [5.434, 0.229, 7.976], [4.122, 8.143, 6.161], [1.21, 9.0, 10.513], [6.134, 4.733, 8.849], [9.126, 5.378, 7.362], [7.634, 10.082, 6.319], [3.843, 5.244, 7.355], [3.579, 2.181, 18.194], [5.371, 7.561, 21.875], [5.37, 10.284, 21.682], [0.08, 2.598, 17.325], [8.87, 7.56, 21.874], [7.122, 5.075, 23.636], [8.612, 4.892, 15.894], [3.495, 3.728, 19.678], [8.873, 10.284, 21.682], [0.12, 2.634, 23.686], [8.87, 3.782, 23.263], [8.924, 4.79, 19.454], [7.01, 2.149, 18.137], [3.62, 5.075, 23.637], [8.868, 2.31, 21.874], [3.645, 7.58, 18.546], [3.62, 7.883, 23.688], [7.12, 2.633, 23.692], [9.053, 10.3, 19.555], [8.902, 1.103, 18.04], [8.373, 8.759, 18.207], [8.872, 9.031, 23.265], [0.121, 7.883, 23.688], [0.121, 10.326, 23.639], [8.569, 3.568, 17.531], [1.806, 4.89, 19.383], [5.292, 3.41, 17.904], [2.432, 9.102, 17.808], [7.12, 6.221, 19.813], [6.93, 1.687, 16.076], [1.958, 6.405, 17.996], [0.119, 5.076, 23.637], [1.871, 3.781, 23.263], [7.051, 7.19, 18.037], [3.612, 6.211, 20.054], [5.324, 0.93, 18.154], [7.12, 10.324, 23.639], [0.123, 0.925, 20.151], [0.111, 3.681, 19.202], [8.872, 5.035, 21.679], [10.473, 4.069, 15.735], [1.871, 10.284, 21.682], [5.371, 5.035, 21.68], [5.371, 2.31, 21.876], [7.123, 0.667, 19.96], [5.371, 3.782, 23.263], [7.12, 6.446, 22.163], [0.304, 8.66, 16.152], [2.08, 3.578, 17.453], [0.09, 6.107, 20.006], [1.871, 2.309, 21.874], [1.537, 1.091, 18.085], [3.621, 2.634, 23.689], [3.62, 1.195, 22.164], [5.279, 4.743, 19.466], [7.121, 7.883, 23.69], [1.87, 5.035, 21.68], [1.871, 9.031, 23.264], [7.134, 3.633, 19.655], [3.556, 0.983, 19.972], [0.12, 6.445, 22.162], [5.371, 9.031, 23.265], [0.119, 1.195, 22.163], [1.87, 7.561, 21.872], [3.62, 10.325, 23.64], [0.182, 9.003, 19.554], [5.057, 6.133, 17.912], [1.822, 10.196, 19.573], [9.031, 6.082, 17.807], [7.12, 1.195, 22.165], [3.62, 6.446, 22.162], [5.217, 10.158, 19.63], [6.231, 5.768, 13.425], [3.009, 3.253, 15.257], [5.175, 3.452, 14.938], [3.37, 1.493, 16.352], [10.037, 2.462, 13.65], [5.128, 5.846, 15.239], [3.746, 5.863, 12.14], [7.019, 6.185, 16.286], [0.096, 7.624, 18.015], [8.859, 6.15, 14.277], [3.547, 8.944, 20.03], [0.012, 1.254, 15.8], [1.748, 10.436, 16.192], [1.402, 6.805, 14.881], [5.576, 8.556, 18.474], [3.169, 5.243, 14.586], [7.824, 3.488, 14.573], [8.356, 10.074, 15.958]]}, "structure_after_r2SCAN": {"cell_angstrom": [10.5, 10.5, 29.0], "elements": "O Si Si O O O Si O O O O Si O Si Si O Si Si O O O Si Si O O O O O O O O O Si O O O Si Si O O O Si O O O O Si O Si O Si O O O O Si O O Si Si O O Si Si O O Si O Si O O O Hf O O Hf O O Hf O O O Hf Hf Hf O O Hf O O Hf O O Hf O O O Hf O O O O O O Hf Hf O O O O O O O O O O O Hf Hf O O O O O O Hf Hf O O Hf O O Hf Hf Hf O O O O Hf O Hf Hf Hf O Lu O O Sr Lu Sr O Lu O O O Lu Sr O O O Sr", "tags": "110111100111101011111011101101111001010000000011000001100111110010010000122122112221122122111222111111122111211212221221112122122211222221111221111111111111111111", "positions_angstrom": [[1.458, 2.436, 9.57], [2.238, 8.588, 9.374], [0.545, 3.571, 8.909], [7.463, 9.941, 12.511], [10.158, 4.256, 10.114], [5.791, 1.34, 13.088], [4.388, 8.987, 14.107], [4.433, 6.752, 5.322], [5.133, 9.379, 5.818], [8.305, 9.149, 10.179], [4.852, 5.482, 9.571], [8.695, 4.909, 10.419], [4.9, 9.27, 12.538], [8.955, 9.348, 6.958], [7.395, 5.969, 12.895], [5.259, 4.156, 5.378], [0.713, 8.584, 12.02], [8.147, 8.66, 11.747], [0.887, 10.01, 12.797], [3.803, 7.499, 14.296], [8.392, 4.948, 11.987], [8.358, 6.497, 8.212], [2.174, 0.522, 12.941], [3.055, 10.092, 13.99], [3.092, 3.664, 11.225], [4.256, 7.725, 7.759], [8.834, 6.405, 9.747], [1.49, 7.31, 12.5], [6.817, 6.023, 8.136], [5.595, 9.272, 15.077], [9.623, 8.355, 12.27], [7.287, 7.338, 11.966], [4.631, 0.302, 9.394], [9.848, 2.943, 7.935], [9.446, 10.3, 8.172], [1.497, 1.856, 13.534], [4.066, 5.213, 5.756], [2.821, 2.3, 10.513], [5.896, 3.523, 7.788], [5.955, 1.586, 5.863], [10.474, 4.151, 5.645], [6.244, 3.152, 6.242], [1.408, 8.662, 7.995], [2.59, 8.597, 5.755], [10.284, 9.016, 6.033], [8.441, 7.936, 7.532], [5.924, 2.33, 14.433], [9.456, 1.075, 10.712], [6.064, 0.06, 6.476], [7.864, 3.404, 6.056], [1.165, 8.214, 6.462], [2.559, 4.74, 5.308], [1.379, 4.453, 7.811], [5.73, 0.204, 10.6], [2.779, 0.952, 11.505], [1.242, 4.994, 6.26], [0.971, 6.608, 6.291], [2.737, 6.979, 9.55], [5.908, -0.016, 12.214], [9.156, 10.434, 9.739], [3.938, 1.753, 9.431], [7.342, 4.194, 9.809], [9.262, 3.897, 6.72], [3.867, 6.323, 8.549], [3.488, 9.609, 9.473], [5.434, 0.229, 7.976], [4.122, 8.143, 6.161], [1.066, 8.918, 10.447], [6.134, 4.733, 8.849], [9.126, 5.378, 7.362], [7.634, 10.082, 6.319], [3.843, 5.244, 7.355], [2.929, 1.836, 17.823], [4.676, 7.177, 21.434], [4.675, 9.9, 21.24], [-0.556, 2.243, 16.951], [8.175, 7.176, 21.432], [6.427, 4.69, 23.195], [8.047, 4.58, 15.6], [2.838, 3.373, 19.291], [8.178, 9.9, 21.241], [-0.575, 2.25, 23.245], [8.175, 3.398, 22.822], [8.271, 4.42, 19.063], [6.347, 1.798, 17.759], [2.924, 4.691, 23.195], [8.174, 1.926, 21.432], [2.966, 7.232, 18.103], [2.925, 7.499, 23.247], [6.425, 2.249, 23.25], [8.385, 9.944, 19.132], [8.262, 0.759, 17.62], [7.744, 8.409, 17.796], [8.177, 8.647, 22.824], [-0.574, 7.499, 23.246], [-0.574, 9.941, 23.197], [7.949, 3.229, 17.165], [1.145, 4.537, 18.957], [4.618, 3.074, 17.497], [1.833, 8.804, 17.359], [6.42, 5.872, 19.396], [6.315, 1.455, 15.731], [1.27, 6.084, 17.575], [-0.576, 4.691, 23.195], [1.176, 3.397, 22.822], [6.413, 6.877, 17.649], [2.945, 5.849, 19.597], [4.649, 0.59, 17.743], [6.425, 9.94, 23.197], [-0.554, 0.568, 19.706], [-0.548, 3.312, 18.822], [8.177, 4.65, 21.238], [9.905, 3.791, 15.386], [1.176, 9.9, 21.24], [4.676, 4.651, 21.239], [4.676, 1.926, 21.434], [6.446, 0.3, 19.517], [4.676, 3.397, 22.822], [6.425, 6.062, 21.721], [-0.331, 8.372, 15.761], [1.424, 3.275, 17.117], [-0.582, 5.744, 19.584], [1.176, 1.925, 21.432], [0.858, 0.75, 17.65], [2.926, 2.25, 23.248], [2.925, 0.81, 21.723], [4.604, 4.407, 19.033], [6.426, 7.499, 23.249], [1.175, 4.651, 21.239], [1.176, 8.647, 22.823], [6.457, 3.286, 19.244], [2.867, 0.61, 19.546], [-0.575, 6.061, 21.721], [4.676, 8.647, 22.824], [-0.576, 0.811, 21.722], [1.175, 7.177, 21.43], [2.925, 9.941, 23.198], [-0.474, 8.649, 19.138], [4.368, 5.796, 17.414], [1.151, 9.84, 19.14], [8.394, 5.734, 17.446], [6.425, 0.811, 21.723], [2.925, 6.062, 21.721], [4.53, 9.795, 19.196], [5.864, 5.58, 13.156], [2.408, 3.084, 14.993], [4.612, 3.269, 14.598], [2.704, 1.227, 15.961], [9.519, 2.116, 13.239], [4.563, 5.576, 14.982], [3.427, 5.839, 12.034], [6.438, 5.848, 15.948], [-0.581, 7.287, 17.61], [8.398, 6.082, 14.174], [2.858, 8.57, 19.605], [-0.6, 0.955, 15.365], [1.135, 10.114, 15.764], [0.524, 6.354, 14.513], [4.917, 8.192, 18.079], [2.551, 5.072, 14.346], [7.279, 3.262, 14.229], [7.873, 9.777, 15.546]]}, "run_times": ["melt and quench of 2 cells with the learned potential PET-MAD, 64 runs (162 atoms): 1,963 to 6,374 s each on 4 vCPUs (AMD EPYC, Intel Xeon).", "r²SCAN relaxation, 128 runs (162 atoms): 132 to 959 s each on 16 vCPUs (AMD EPYC, Intel Xeon).", "HSE06 single point, 4 runs (162 atoms): 443 to 1,154 s each on 16 vCPUs (AMD EPYC, Intel Xeon)."]}